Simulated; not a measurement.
{"formula": "TiO2", "space_group": "P4_2/mnm", "property": "point defect", "of": {"defect": "C on Ti's site"}, "method": {"name": "HSE06 supercell at one k-point, with the atoms relaxed from where r²SCAN left them after a search in PBEsol, and corrected for its size, with r²SCAN's changes of energy in a larger supercell of 192 atoms", "program": "VASP 6.6.1, with our DFT code for the band gap and the permittivities, and pydefect 0.10.1 for the correction", "known_error": "This sort of defect wasn't checked systematically, but donors' levels deeper than 0.1 eV were 0.3 eV from measured ones on average, and anion vacancies' 0.5 eV; those tests had no larger supercell and no relaxation in the hybrid. This method failed a later check on impurities of many sorts, though it would have passed without the cases in Ge. It missed 11 of 52 measured levels, and we allowed at most a fifth. With each missed one put at a band edge, it was off by 17% of the gap on average, and a guess of mid-gap by 24%. That leaves out 54 more, which it hadn't settled or hadn't been run for. Of the 33 in hosts other than Ge it missed 2, and was off by 9%, against that guess's 24%."}, "notes": ["Charges from +4 to −2 were calculated, in a supercell of 78 atoms whose images lie 9.7 Å apart. There, at one mean-value k-point, away from Γ, VASP relaxed 36 defect structures with PBEsol, and then, with r²SCAN, the best at each charge that the defect held. A relaxation stops, often at its first step in the second functional, once it is predicted to gain under 4 meV more in the first or 8 meV in the second, and that gain is counted. One that runs out of steps may have up to 50 meV left. The size correction (after Kumagai and Oba) uses a static permittivity of over 200.", "An electron that might trap itself beside it wasn't sought. This C has no valence electron left to give once the defect's charge is 0, so at +4 the further holes are on the host's atoms. Only the nearest neighbours are listed, so longer bonds may be left out.", "In such a compound of Ti, HSE06's gap may be too wide as well as too narrow, and the levels' depths err with it.", "The remaining notes are on the crystal's structure and ground state.", "A real form can lie above another if it is made at high pressure or temperature. DFT can also misrank two forms, as r²SCAN puts rutile above anatase, and hcp Co above bcc.", "The gap in r²SCAN is typically 20 to 30% too narrow, by our tests."], "caution": "Some of these results are doubtful; see the notes after them.", "values": {"host_band_gap_eV": 3.4, "stable_charges": [4, 0], "transition_levels": [{"charges": "+4/0", "above_valence_band_eV": 0.89, "below_conduction_band_eV": 2.51}]}, "structure": {"cell": {"a": 4.597, "c": 2.954}, "sites": [["Ti", "2a", 0, 0, 0], ["O", "4f", 0.3046, 0.3046, 0]], "relaxed_in": "r²SCAN", "starting_structure": "a measured one from the Crystallography Open Database"}, "ground_state": {"method": "r²SCAN", "program": "our DFT code", "energy_above_hull_meV_per_atom": 14, "magnetic_order": "none"}, "notes_on_the_results": {"notes": ["VASP then relaxed the perfect cell and six of the defect's structures in HSE06, on the same lattice. The perfect cell's atoms moved by up to 0.01 Å, which gained 0.03 eV, and the defect's structures were given the same moves beforehand. The valence-band top is the perfect cell's highest level, moved by r²SCAN's step from its k-point to the true top. The gap of 3.40 eV is HSE06's by our DFT code on r²SCAN's structure, plus the 0.02 eV by which relaxing widened it at the cell's k-point.", "With r²SCAN, VASP also relaxed the states that are stable or nearly so in a larger supercell, of 192 atoms whose images lie 13.0 Å apart, and corrected them likewise. That changed their energies by +0.55 eV at +4, +0.28 eV at +3, +0.33 eV at +2 and −0.05 eV at 0. HSE06 wasn't run in that cell, and its energies at those charges are given the same changes. A still larger cell might move a level by up to as much again, either way.", "As the Fermi level rises through the gap, the defect's charge goes from +4 to 0. (+4/0) lies 0.89 eV above the valence-band top and 2.51 eV below the conduction-band bottom. It takes more than one electron at once (negative U), and there the charge +3 lies 0.59 eV higher, +2 lies 1.31 eV higher and +1 lies 0.57 eV higher. No negative state was found to be stable in the gap.", "Counting from the valence-band top, the study from r²SCAN's energies, in HSE06's gap of 3.38 eV on r²SCAN's structure, has (+4/0) at 0.67 eV.", "At a charge of 0, it has 3 O at 1.29 Å, where Ti had 6 O at 1.94 to 1.99 Å (of which 3 O are now 2.88 to 2.94 Å away), and lies 1.1 Å off the site. At a charge of +4, it has 3 O at 1.30 Å, where Ti had 6 O at 1.94 to 1.99 Å (of which 3 O are now 2.25 to 2.86 Å away), and lies 1.1 Å off the site, and one O atom has moved 1.8 Å off its site, and two O have formed a bond of 1.40 Å.", "The defect's own relaxation in HSE06 gained 0.09 eV at +4, 0.08 eV at +3, 0.06 eV at +2, 0.17 eV at +1, 0.07 eV at 0 and 0.08 eV at −2.", "The functionals r²SCAN, HSE06 and DD-RSH-CAM agree that this defect can turn positive (a donor level), and that it is stable at a charge of +4 and 0. A level counts here however deep it is, and needn't dope the crystal. The one level that can be compared is (+4/0): r²SCAN, HSE06 and DD-RSH-CAM put it 20%, 26% and 31% of the way up their gaps, and differ by 11% of the gap. These results aren't independent: each hybrid starts from r²SCAN's structures and spins and tries no other charge, and r²SCAN takes HSE06's band edges.", "Across a series of dopants on Ti's site in this crystal, r²SCAN, HSE06 and DD-RSH-CAM mostly agree on the trend of the levels that all three give as values. Among 10 dopants, 41 pairs of those levels have the same charges and lie at least 5% of the gap apart in some functional, and all three put 37 of these pairs in the same order. That leaves out any level that one of them doesn't settle, on which they may agree less. On whether a dopant can turn positive, negative, both or neither anywhere in the gap, they agree for 12 of the 13 whose stable charges all three give.", "The remaining notes are on the crystal's structure and ground state.", "The crystal lies 14 meV per atom above another structure of this formula, a measured one (COD 7206075) in space group I4_1/amd."]}, "run_times": {"this_property": ["Our DFT code, r²SCAN single point (6 atoms, 144 k-points): 5 s on 4 vCPUs (AMD EPYC).", "Our DFT code, HSE06 single point with band energies (6 atoms, 200 k-points, bands at 3 k-points): 17 s on 16 vCPUs (AMD EPYC).", "Our DFT code, r²SCAN single point with band energies (6 atoms, 490 k-points, bands at 4 k-points): 9 s on 4 vCPUs (Intel Xeon).", "Our DFT code, r²SCAN DFPT Γ-point phonons, permittivity and Born charges with their ground state (6 atoms, 216 k-points, further k-points of its own for the field's response): 23 s on 4 vCPUs (AMD EPYC).", "Our DFT code, r²SCAN DFPT Γ-point phonons with their ground state (6 atoms, 882 k-points): 14 s on 16 vCPUs (AMD EPYC).", "pydefect, finite-size charge corrections, 54 runs: 1 to 4 s each on 4 vCPUs, summing to 2.1 min.", "Its runs, timed or not, include those on the perfect crystal, and the semilocal search for the defect's structures."]}}